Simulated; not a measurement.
{"material": "amorphous Ge₃₄Sb₁₃Se₃₀Te₂₃", "nominal_atomic_percent": {"Ge": 34.0, "Sb": 13.0, "Se": 30.0, "Te": 23.0}, "how_its_cells_were_made": "A learned potential (a NEP) cooled 6 melts of about 100 atoms (starting temperature 1200 K) at 0.7 K/ps, under 0.3 GPa, and another, PET-MAD, annealed them. VASP, in r²SCAN+rVV10 without spin, then relaxed each glass's atoms and volume at 0 K. The melts were cooled under a load, which was chosen to bring six trial glasses near their measured densities. So fast a quench leaves more disorder than a real glass has, and the composition may really crystallise or unmix.", "cells": 6, "density": {"method": "The volume that VASP's r²SCAN+rVV10 gave after the learned potential's quench.", "known_error": "It was about 4% under the measured density in 32 chalcogenide glasses and films.", "g_per_cm3": 5.17}, "thermal_conductivity": {"method": "Calculated by the harmonic theory of Allen and Feldman, in r²SCAN+rVV10 without spin, by our plane-wave PAW DFT code. That relaxed each cell's atoms again at its volume, to 0.003 eV/Å, and found its force constants by perturbation theory, at 300 eV and Γ. They were interpolated to 4×4×4 wavevectors, with the long-ranged forces of the Born charges. Those forces are left out in cell 3, where the filled and empty levels at that k-point, which may be a defect's, lie within 0.5 eV, and the levels there are smeared by 0.05 eV. A mode's diffusivity sums its couplings to the others by the heat flux, and we gave that sum's delta function a Gaussian's standard deviation of 0.34 to 0.36 meV, which is four spacings of the lower half of the modes. The modes have Bose–Einstein statistics, and the structure is frozen at every temperature. Anharmonicity, the long free paths of sound waves, any electrons' heat and a film's interfaces are left out.", "known_error": "It usually reads low, and it failed its check on changes. For about 35 chalcogenide glasses and films at room temperature, it gave a median of about 0.75 of the measured value, and 0.6 to 1.15 for eight in ten. Most bulk selenides read about 0.7, as did Ge₂Sb₂Te₅, the best-measured film, while one laboratory's films and two Te-rich glasses mostly read high. It followed the changes among bulk Ge–Ga–Se glasses, but among like tellurides it did worse than assuming none. Other temperatures are unchecked, and many such glasses soften or crystallise below 600 K.", "numerical_tests": "In tests on about ten chalcogenide cells, another k-point moved the value at 300 K by up to 4%, and the recommended 500 eV by about 1% at most. Leaving out the Born charges' forces lowered it by 2 to 6%. VASP's force constants, with our own sum, gave 7% more in one cell. Twice the atoms moved GeSe₂'s by −1 ± 3%.", "at_300_k_w_per_m_k": 0.157, "its_standard_error_over_the_cells": 0.003, "by_cell_at_300_k_w_per_m_k": {"1": 0.172, "2": 0.149, "3": 0.155, "4": 0.15, "5": 0.158, "6": 0.158}, "thermal_diffusivity_at_300_k_mm2_per_s": 0.118, "by_temperature_w_per_m_k": {"100 K": 0.145, "150 K": 0.152, "200 K": 0.155, "250 K": 0.156, "300 K": 0.157, "400 K": 0.158, "500 K": 0.158, "600 K": 0.158}}, "minimum_thermal_conductivity": {"method": "Cahill and Pohl's formula, for comparison, with the speeds of sound from Voigt's averages of VASP's r²SCAN+rVV10 elastic constants. For those a learned potential proposed how the ions follow a strain.", "known_error": "It reads high. For about 35 chalcogenides, the value at 300 K was a median 1.3 times the measured one, and 1.1 to 2.1 for eight in ten. Such cells' Young's moduli average about 14% under the measured ones, so the speeds are probably a little low.", "longitudinal_and_transverse_speeds_km_per_s": [2.48, 1.36], "at_300_k_w_per_m_k": 0.29, "at_high_temperature_w_per_m_k": 0.3}, "thermodynamics": {"method": "Our harmonic sums over the same r²SCAN+rVV10 modes of our DFT code, at constant volume.", "known_error": "They weren't checked against measurements. They leave out anharmonicity, expansion, the glass transition and the configurational entropy.", "heat_capacity_j_per_g_k": {"100 K": 0.201, "150 K": 0.231, "200 K": 0.245, "250 K": 0.252, "300 K": 0.257, "400 K": 0.261, "500 K": 0.263, "600 K": 0.264}, "vibrational_entropy_at_300_k_j_per_k_and_mole_of_atoms": 43.9, "zero_point_energy_mev_per_atom": 23.0}, "vibrations": {"method": "Our sums over the same harmonic r²SCAN+rVV10 modes and Allen–Feldman diffusivities of our DFT code, with the cells pooled. A participation ratio is 1 where all atoms share a mode's energy equally.", "known_error": "They weren't checked against measurements. In four cells of various glasses, VASP's wavenumbers agreed within about 5 cm⁻¹ (root mean square). So small a cell describes the lowest band poorly, and overstates a localised mode's participation ratio.", "columns": ["per cent of the modes", "their mean diffusivity in mm²/s", "per cent of the conductivity at 300 K", "their mean participation ratio at Γ", "per cent of the infrared intensity at Γ, by the Born charges of cells 1, 2, 4, 5 and 6"], "by_wavenumber_per_cm": {"0 to 20": [2.3, 0.521, 10.4, 0.38, 0.5], "20 to 40": [9.2, 0.313, 25.3, 0.46, 2.9], "40 to 60": [12.4, 0.215, 23.2, 0.47, 4.2], "60 to 80": [13.0, 0.147, 16.7, 0.46, 5.4], "80 to 100": [10.8, 0.1, 9.4, 0.4, 7.5], "100 to 120": [7.0, 0.067, 4.0, 0.28, 8.3], "120 to 140": [5.3, 0.042, 1.9, 0.18, 8.0], "140 to 160": [7.9, 0.046, 3.1, 0.2, 13.9], "160 to 180": [7.3, 0.038, 2.3, 0.19, 11.8], "180 to 200": [6.3, 0.03, 1.5, 0.14, 8.8], "200 to 220": [5.8, 0.023, 1.1, 0.11, 9.8], "220 to 240": [4.0, 0.015, 0.5, 0.08, 5.3], "240 to 260": [3.6, 0.011, 0.3, 0.07, 5.7], "260 to 280": [3.1, 0.008, 0.2, 0.06, 5.2], "280 to 300": [1.8, 0.005, 0.1, 0.05, 2.7], "300 to 320": [0.2, 0.0, 0.0, 0.04, 0.1]}}, "dielectric_response": {"method": "Perturbation theory in r²SCAN+rVV10 by our DFT code, on one shifted k-point, with the ions' part from the harmonic modes at Γ. One soft mode can dominate that part in a cell, so these are medians over cells 1, 2, 4, 5 and 6.", "known_error": "These weren't checked against measurements, and defect levels in a quenched cell's gap can inflate them. In 99 chalcogenide cells the electronic constant was a median 6% above that of a method in VASP, and the static one 9%. In cells 1, 2, 4, 5 and 6, the program warned that the k-points may be too few for this response.", "electronic_dielectric_constant": 14.5, "static_dielectric_constant": 32.0, "mean_born_charges_e": {"Ge": 2.01, "Sb": 2.38, "Se": -2.07, "Te": -1.64}}, "run_times": ["r²SCAN+rVV10 relaxation, perturbation theory with a field and Allen–Feldman sums in our DFT code, 5 runs (96 to 101 atoms): 726 to 1,208 s each on 16 vCPUs (AMD EPYC).", "r²SCAN+rVV10 relaxation, perturbation theory and Allen–Feldman sums in our DFT code (99 atoms): 964 s on 16 vCPUs (AMD EPYC)."]}